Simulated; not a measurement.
{"material": "amorphous Hf₉₂La₈ oxide", "nominal_atomic_percent": {"Hf": 31.08, "La": 2.7, "O": 66.22}, "how_its_cells_were_made": "The learned potential PET-MAD-S 1.6 cooled 6 melts of about 100 atoms (starting temperature 4400 to 4500 K) at 96 to 99 K/ps, with its pressure corrected to DFT's, to 45% of their starting temperature, and then to 300 K in a few ps. VASP, in r²SCAN+rVV10 without spin, then relaxed each glass's atoms and volume at 0 K. Springs kept the hot anions from pairing. So fast a quench leaves more disorder than a real glass has, and the composition may really crystallise or unmix.", "cell": "Number 6 of 6. One cell's values scatter about the glass's.", "atoms_in_the_cell": {"Hf": 32, "La": 2, "O": 67}, "structure": {"method": "A learned potential's quench, last relaxed in r²SCAN+rVV10 by our DFT code.", "cubic_cell_side_angstrom": 10.814, "positions_angstrom": {"Hf": [[10.62, 9.92, 4.35], [9.23, 4.87, 2.23], [1.67, 4.1, 2.18], [3.82, 9.82, 8.87], [0.52, 5.54, 4.95], [6.62, 2.35, 5.16], [9.94, 2.58, 4.95], [4.25, 0.43, 5.23], [6.24, 1.48, 10.59], [5.82, 4.39, 8.28], [8.73, 9.01, 0.98], [6.9, 9.45, 6.24], [2.88, 0.77, 2.17], [3.66, 3.87, 5.21], [0.89, 3.71, 7.46], [6.29, 7.6, 8.9], [9.19, 6.22, 7.54], [0.49, 7.43, 2.17], [0.87, 6.22, 10.05], [6.77, 6.38, 1.32], [8.35, 7.63, 3.88], [5.28, 3.17, 2.34], [8.78, 1.45, 1.91], [3.55, 6.32, 7.27], [9.07, 1.18, 7.92], [1.07, 8.06, 7.03], [5.58, 9.33, 1.01], [3.86, 6.41, 0.26], [6.39, 5.68, 5.24], [0.71, 10.15, 10.54], [8.9, 3.81, 9.94], [1.43, 0.42, 7.6]], "La": [[2.93, 2.79, 10.0], [3.65, 8.0, 3.91]], "O": [[2.85, 6.6, 9.17], [7.91, 1.93, 9.48], [10.66, 0.27, 8.89], [7.17, 8.07, 10.69], [0.19, 5.44, 1.24], [4.94, 7.44, 1.69], [10.62, 8.35, 0.23], [1.78, 9.23, 8.67], [8.41, 2.09, 6.18], [2.57, 0.51, 4.11], [7.78, 4.82, 8.52], [10.15, 4.34, 6.18], [2.12, 2.25, 7.86], [0.63, 9.86, 6.21], [10.03, 6.35, 3.57], [4.41, 1.85, 1.01], [1.82, 5.93, 3.39], [8.06, 10.39, 7.61], [2.47, 0.4, 9.77], [0.05, 1.55, 6.46], [7.29, 10.69, 1.01], [1.58, 10.31, 1.47], [2.71, 4.77, 0.61], [2.06, 7.3, 0.85], [1.71, 2.3, 1.34], [8.74, 9.33, 5.03], [9.85, 5.48, 9.56], [5.57, 5.9, 9.89], [9.78, 8.92, 2.76], [4.2, 5.87, 5.21], [4.53, 8.32, 10.17], [10.73, 3.91, 3.47], [3.32, 3.4, 3.19], [4.21, 10.01, 2.17], [0.02, 7.27, 8.5], [4.55, 2.32, 5.94], [5.24, 4.97, 1.45], [8.27, 5.98, 5.73], [6.49, 3.96, 6.45], [5.22, 10.66, 10.14], [5.4, 1.48, 3.64], [9.6, 3.01, 1.06], [1.24, 8.55, 3.73], [10.45, 7.18, 5.93], [3.4, 10.79, 7.11], [7.89, 4.83, 0.66], [5.32, 2.86, 9.46], [7.14, 8.49, 2.36], [3.86, 4.34, 7.46], [6.33, 0.5, 5.88], [5.5, 9.06, 7.8], [1.6, 5.82, 6.75], [7.38, 5.78, 3.23], [7.96, 7.71, 7.84], [6.61, 7.7, 4.97], [5.64, 6.33, 7.35], [2.96, 8.01, 6.37], [5.69, 4.01, 4.16], [4.92, 9.43, 5.04], [6.98, 2.4, 1.4], [10.09, 0.91, 3.6], [8.27, 2.77, 3.66], [9.79, 0.02, 0.72], [10.12, 2.97, 8.57], [1.68, 3.69, 5.41], [8.88, 6.93, 1.57], [1.39, 4.47, 9.22]]}}, "density": {"method": "The volume that VASP's r²SCAN+rVV10 gave after the learned potential's quench.", "known_error": "It was 4% from the measured density (root mean square) in 45 oxide glasses and dense films.", "g_per_cm3": 9.27}, "thermal_conductivity": {"method": "Calculated by the harmonic theory of Allen and Feldman, in r²SCAN+rVV10 without spin, by our plane-wave PAW DFT code. That relaxed the cell's atoms again at its volume, to 0.003 eV/Å, and found its force constants by perturbation theory, at 500 eV and Γ. They were interpolated to 4×4×4 wavevectors, with the long-ranged forces of the Born charges. A mode's diffusivity sums its couplings to the others by the heat flux, and we gave that sum's delta function a Gaussian's standard deviation of 1.1 meV, which is four spacings of the lower half of the modes. The modes have Bose–Einstein statistics, and the structure is frozen at every temperature. Anharmonicity, the long free paths of sound waves, any electrons' heat and a film's interfaces are left out.", "known_error": "It usually reads low, and it failed its check on films. For about 55 bulk oxide glasses at room temperature, it gave a median 0.8 of the measured value, and 0.65 to 1.1 for eight in ten. About a quarter of those were measured as diffusivities, which we multiplied by our own heat capacities. For 19 oxide and nitride films the median was 0.8 too, but that range was 0.5 to 1.6, and it predicted the changes between one laboratory's films no better than assuming none. In–Zn and In–Ga–Zn oxides read 0.45 to 0.75, and no oxide of Hf or Zr could be checked. Other temperatures are nearly unchecked, and the cold values can be much lower still, as Si₃N₄'s was at 100 K.", "at_300_k_w_per_m_k": 0.856, "along_x_y_and_z_at_300_k_w_per_m_k": [0.918, 0.848, 0.802], "by_temperature_w_per_m_k": {"100 K": 0.43, "150 K": 0.589, "200 K": 0.708, "250 K": 0.794, "300 K": 0.856, "400 K": 0.933, "500 K": 0.975, "600 K": 1.0}}, "dielectric_response": {"method": "Perturbation theory in r²SCAN+rVV10 by our DFT code, on a shifted 2×2×2 mesh, with the ions' part from the harmonic modes at Γ. One soft mode can dominate that part in a cell.", "known_error": "These weren't themselves checked against measurements. In 356 oxide cells both constants were a median 2% above those of a method in VASP, whose static constant erred by about 25% against measured oxides. That one was 1.6 to 1.8 times too high for five of nine films with much La or Zr, and only 0.4 to 0.6 of the four highest measured constants, those of Nb₂O₅, SrTa₂O₆, LaLuO₃ and a bismuth borate.", "electronic_dielectric_constant": 4.39, "static_dielectric_constant": 22.2, "mean_born_charges_e": {"Hf": 4.98, "La": 4.37, "O": -2.51}}, "run_times": ["r²SCAN+rVV10 relaxation, perturbation theory with a field and Allen–Feldman sums in our DFT code (101 atoms): 747 s on 16 vCPUs (AMD EPYC)."]}